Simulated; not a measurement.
{"formula": "Co3MnS4", "space_group": "P-43m", "property": "piezoelectric response", "method": {"name": "r²SCAN+U (U = 2.3 eV on Co and 1.7 eV on Mn), from the Berry phases and stresses of strained cells, the Born charges and the vibrations at Γ, at 0 K, with those charges from Berry phases, and with the electronic permittivity in HSE06, in its magnetic order", "program": "dft", "known_error": "In our tests of r²SCAN on three crystals like wurtzite, d₃₃ was 2 to 20% from the measured one, and a soft crystal's coefficients, or those whose electrons' and atoms' parts largely cancel, can be much further off; none of those tests was on a magnet or was in r²SCAN+U."}, "notes": ["Perturbation theory here doesn't take r²SCAN with spin, so the electronic permittivity, on which k² and g rest in part, is HSE06's. In our tests HSE06's electronic permittivity was 5% below the measured one in MnO, and 7 to 25% below PBEsol+U's in four oxides.", "The coefficients are the independent ones of one domain, in Voigt's notation, with x along a and y in the plane of a and b. e is for a held strain, and d for a free crystal. Both change sign in the inverted crystal.", "The remaining notes are on the crystal's structure and ground state.", "r²SCAN's large moments can open a gap in a chalcogenide or pnictide of Fe, Co or Ni that is really a metal, as FeSe is, though a real gap may also be over twice as wide.", "r²SCAN can choose the wrong magnetic order, or give one to a crystal that really has none."], "values": {"largest_longitudinal_e_C_per_m2": 0.27, "largest_longitudinal_d_pC_per_N": 5.9, "largest_shear_d_pC_per_N": 10.3, "size_of_hydrostatic_d_pC_per_N": 0.0, "largest_longitudinal_g_mV_m_per_N": 83.7, "largest_thickness_coupling_k2_percent": 1.5, "largest_shear_thickness_coupling_k2_percent": 3.4, "largest_clamped_film_e31f_C_per_m2": 0.26, "largest_harvesting_figure_GPa": 0.99, "e_C_per_m2": {"e14": -0.23}, "d_pC_per_N": {"d14": -10.3}, "elastic_constants_GPa": {"C11": 73.1, "C12": 20.0, "C44": 22.7}}, "structure": {"cell": {"a": 5.367}, "sites": [["Co", "3c", 0, 0.5, 0.5], ["Mn", "1b", 0.5, 0.5, 0.5], ["S", "4e", 0.2562, 0.2562, 0.2562]], "relaxed_in": "r²SCAN", "starting_structure": "a calculated one from the Alexandria database"}, "ground_state": {"method": "r²SCAN", "program": "dft", "energy_above_hull_meV_per_atom": 132, "magnetic_order": "ferrimagnetic"}, "notes_on_the_results": {"notes": ["In r²SCAN the gap is under 0.3 eV, so the crystal was relaxed again in r²SCAN+U, with a U of 2.3 eV on Co and 1.7 eV on Mn. These results are for that crystal, and the structure that is given is the one from which it began. The new cell is 9.1% larger, and its gap on the k-mesh is 1.45 eV.", "The longitudinal e is largest in size along [111], at −0.27 C/m². Of that, −0.53 comes from the electrons with the atoms held, and +0.26 from the atoms' shifts, to which the vibration at 284 cm⁻¹ (58% S and 40% Co, by kinetic energy) gives +0.48.", "A plate's most nearly longitudinal thickness vibration has a coupling k² of up to 1.5%, with the plate's normal along [111]. Along it, the static permittivity with the cell held is 7.7, and the stiffness against stretching is 68 GPa. A shear thickness vibration's k² is up to 3.4%, with the normal along [110]. Its motion is along (x, y, z) = (0.00, 0.00, 1.00), with an e of 0.23 C/m² in size and a stiffness at zero field of 22.7 GPa. The static permittivity along that normal is 7.7.", "In a film that its substrate holds in the plane, the transverse coefficient e₃₁,f, which is the charge on its faces for a stretch in the plane, is up to 0.26 C/m² in size, with the film's normal along (x, y, z) = (0.39, 0.39, 0.83). With that normal, e₃₁,f is +0.26 C/m² for a stretch along (x, y, z) = (0.71, −0.71, 0.00), against +0.05 for one across that. Of the +0.26, +0.51 comes from the electrons with the atoms held, and −0.25 from the atoms' shifts, to which the vibration at 284 cm⁻¹ (58% S and 40% Co, by kinetic energy) gives −0.47. The harvesting figure e₃₁,f²/ε is up to 0.99 GPa, with the normal along (x, y, z) = (0.39, 0.39, 0.83), where the film's relative permittivity is 7.9.", "In size, the largest longitudinal d is 5.9 pC/N, along [111]. The largest voltage coefficient g of a plate with electrodes on its faces, which is d over the free crystal's permittivity, both along its normal, is 83.7 mV m/N, along [111]. The largest shear coefficient of any cut is 10.3 pC/N in size, with the field along [001], and the shear in the plane normal to the field. The crystal isn't polar, so an equal pressure on all sides gives no polarisation.", "In r²SCAN+U the crystal relaxed again to a volume 9% larger than the given structure's. So the given structure's own values may differ.", "For comparison, the crystal was relaxed again and calculated wholly in PBEsol, with a U of 3.32 eV on Co and 3.9 eV on Mn. Against the new cell's, its volume there is 4.9% smaller. Its gap on the k-mesh is then 0.81 eV. That gives a largest longitudinal e of 0.34 C/m² and d of 7.8 pC/N. That relaxation, and any run in PBEsol with phonons or Berry phases, count in this record's times, but not in its values."]}, "run_times": {"this_property": ["r²SCAN+U single point, 5 runs (8 atoms, spin-polarised): from 12 s (32 k-points, light settings) to 47 s (256 k-points) on 4 vCPUs (Intel Xeon), summing to 2.0 min.", "r²SCAN+U search for the lowest filling of the orbitals, 2 runs (8 atoms, 3×3×3 k-mesh, spin-polarised, light settings): 13 to 21 s each on 4 vCPUs (Intel Xeon).", "r²SCAN+U relaxation (8 atoms, 54 k-points, spin-polarised, 5 steps): 27 s on 4 vCPUs (Intel Xeon).", "r²SCAN+U single point with band energies, 2 runs (8 atoms, 256 k-points, spin-polarised): 25 s (bands at 15 k-points) and 67 s (bands at 36 k-points) on 4 vCPUs (Intel Xeon).", "r²SCAN+U finite-difference Γ-point phonons with their ground state (8 atoms, 5×5×5 k-mesh, spin-polarised): 2.9 min on 16 vCPUs (Intel Xeon).", "r²SCAN+U single point with Berry-phase polarisation, 9 runs (8 atoms, 6×6×6 k-mesh, spin-polarised): 21 s to 1.9 min each on 4 vCPUs (Intel Xeon), summing to 9.2 min.", "HSE06 single point (8 atoms, 32 k-points, spin-polarised): 65 s on 16 vCPUs (Intel Xeon).", "HSE06 DFPT permittivity and Born charges with their ground state (8 atoms, 32 k-points, further k-points of its own for the field's response, spin-polarised): 2.7 min on 16 vCPUs (Intel Xeon).", "PBEsol+U single point, 5 runs (8 atoms, spin-polarised): from 8 s (32 k-points, light settings) to 18 s (54 k-points) on 4 vCPUs (Intel Xeon), summing to 60 s.", "PBEsol+U search for the lowest filling of the orbitals, 2 runs (8 atoms, 3×3×3 k-mesh, spin-polarised, light settings): 5 to 15 s each on 4 vCPUs (Intel Xeon).", "PBEsol+U relaxation, 2 runs (8 atoms, spin-polarised): 12 s (108 k-points, 2 steps) and 19 s (54 k-points, 5 steps) on 4 vCPUs (Intel Xeon).", "PBEsol+U single point with band energies, 3 runs (8 atoms, 256 k-points, spin-polarised): from 15 s (bands at 7 k-points) to 23 s (bands at 48 k-points) on 4 vCPUs (Intel Xeon), summing to 58 s.", "PBEsol+U DFPT Γ-point phonons, permittivity and Born charges with their ground state (8 atoms, 128 k-points, further k-points of its own for the field's response, spin-polarised): 55 s on 16 vCPUs (Intel Xeon).", "PBEsol+U single point with Berry-phase polarisation, 3 runs (8 atoms, 6×6×6 k-mesh, spin-polarised): 13 to 44 s each on 4 vCPUs (Intel Xeon), summing to 88 s.", "Together these used 3.2 vCPU-hours."]}}